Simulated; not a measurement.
{"formula": "Ba3Bi2TeO9", "space_group": "P-3c1", "property": "the gap in a hybrid that is tuned to an exact condition in this crystal", "method": {"name": "an optimally tuned hybrid, starting from the crystal as relaxed in r²SCAN", "program": "Our DFT code; Quantum ESPRESSO 7.5 and the patched development version 8.0dev_s227 for the tuning; Wannier90 4.0.3", "run_in": "an optimally tuned hybrid with spin–orbit coupling", "in_general": "It is a PBE-based variant of Wing et al.'s hybrid (arXiv:2012.03278). Exact exchange has a share 1/ε∞ at long range. At short range it is tuned until removing an electron from a valence Wannier function costs its level's depth. Elements beyond Ni bring spin–orbit coupling. On 16 simple solids' measured cells, ours missed measured gaps by 0.13 eV on average, 0.4 at worst, allowing for omitted zero-point motion. Quantum ESPRESSO gives the energies, Wannier90 the function, pydefect the images' term and our DFT code the bands. Our own scripts find the share and the function's level and spread, and take spin–orbit coupling and off-mesh edges from a simpler hybrid.", "caveats": ["With r²SCAN's permittivity in place of a hybrid's, this version's gaps lay 0.1 eV under the published method's on average in 16 solids, and 0.3 eV under at most."]}, "notes": ["The crystal as relaxed in r²SCAN was calculated, with no atom moved, in a hybrid based on PBE whose share of exact exchange changes smoothly with the distance between electrons, from one value to another, and is half-way at 1.3 Å. That distance, set by a range parameter of 0.2 per bohr, is held fixed. Quantum ESPRESSO and Wannier90 tuned the share, and our DFT code gave the bands.", "The share at short range was tuned on a Wannier function of the topmost isolated valence bands (26 per formula unit), the one whose mean level was highest in a first trial. Its centre is at O, and its spread is 1.44 Å².", "None of the solids behind this hybrid's stated error has an element beyond Ba, so its error here may be larger."], "structure": {"cell": {"a": 6.212, "c": 14.819}, "sites": [["Ba", "2a", 0, 0, 0.25], ["Ba", "4d", "1/3", "2/3", 0.081], ["Bi", "4d", "1/3", "2/3", 0.3324], ["Te", "2b", 0, 0, 0], ["O", "6f", 0.4459, 0, 0.25], ["O", "12g", 0.0759, 0.2857, 0.9248]], "relaxed_in": "r²SCAN", "starting_structure": "a measured one from the Crystallography Open Database"}, "values": {"band_gap_by_the_optimally_tuned_hybrid_in_eV": 2.66, "excess_of_the_least_direct_gap_over_the_band_gap_by_the_optimally_tuned_hybrid_in_eV": 0.16, "tuned_share_of_exact_exchange_at_short_range_in_%": 23.2, "spread_of_the_Wannier_function_that_it's_tuned_on_in_Å²": 1.44}, "notes_on_the_results": {"notes": ["At long range the share is 20.0%, the inverse of the electronic permittivity, which by perturbation theory in r²SCAN is 5.01, the mean of the principal values 4.81, 5.11 and 5.11.", "In exact theory, taking an electron out of the highest filled level costs just that level's depth. A solid's bands are too spread out to show whether a hybrid obeys this, so it is asked of the function. In a cell of 90 atoms, with 0.34 eV added for the hole's periodic images, taking the electron out cost 0.10 eV more than the depth at a share of 21%, and 0.21 eV less than the depth at a share of 28%. A straight line through those gives the tuned share, 23.2%. An error of a tenth in the images' term would move that by 0.8 points.", "Band gap in the tuned hybrid, with spin–orbit coupling: 2.66 eV, indirect, from a point near k = (0.01, 0.25, 0.11) to Γ. At their nearest, the two edges' k-points lie 0.30 Å⁻¹ apart. The least direct gap is 2.83 eV, at Γ. Without the coupling the band gap is 3.55 eV. The change that the coupling makes was found on a coarser k-mesh. Here k is in the reciprocal axes of the conventional cell."]}, "run_times": {"this_calculation": ["Our DFT code, r²SCAN DFPT permittivity and Born charges with their ground state (30 atoms, 36 k-points, further k-points of its own for the field's response): 38 s on 16 vCPUs (AMD EPYC).", "pydefect, image-charge correction: 2 s on 4 vCPUs (AMD EPYC).", "Our DFT code, PBE-based global hybrid single point with band energies, 2 runs (30 atoms): 3.1 min (9 k-points, bands at 7 k-points) and 4.5 min (36 k-points, bands at 6 k-points) on 16 vCPUs.", "Our DFT code, range-separated hybrid single point, 2 runs (30 atoms): 37 s (9 k-points) and 4.4 min (36 k-points) on 16 vCPUs (Intel Xeon).", "Our DFT code, PBE-based global hybrid+SOC single point with band energies (30 atoms, 9 k-points, bands at 2 k-points): 10 min on 32 vCPUs (Intel Xeon)."]}}